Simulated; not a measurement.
{"material": "Pmc2₁ AlGaN₂(010) on Im-3m Mo(100)", "what": "A dielectric film's permittivity, and the inverse capacitance of its ideal interface, calculated in r²SCAN+rVV10", "check_against_measurements": "The interface capacitance from this method failed its check against measurements, so it is only an ideal, abrupt interface's and shouldn't be taken for a real device's. On six measured capacitors it did worse than guessing, being about 60 m²/F too low for two of amorphous Al₂O₃, for which sapphire stood in, and from 7 too low to 9 too high for the others. The permittivities were far better than guessing, but also missed the bars that were set beforehand: the static one through a few crystals with soft modes, and the electronic one narrowly.", "cell": {"method": "Both lattices are from r²SCAN+rVV10 in VASP, and the electrode is strained to fit the film. This is the pair's smallest fit, whose faces needn't be those that would grow. The learned potential PET-MAD, with D3's dispersion, relaxed 32 placings and chose the endings and how the two lie. r²SCAN+rVV10 in our DFT code then relaxed the stack to 0.01 eV/Å, within any symmetry that it nearly had, and with the electrode's last 3 Å held where that potential left it. The DFT runs have no spin. It wasn't searched for unstable modes, and nothing tests whether the two would react.", "film": {"bulk_lattice_lengths_A": [3.141, 5.435, 5.088], "atoms": 96, "thickness_between_outer_atoms_A": 19.9, "plane_at_the_interface_before_relaxing": "3 N and 3 Ga"}, "electrode": {"bulk_lattice_lengths_A": [3.149, 3.149, 3.149], "atoms": 35, "thickness_between_outer_atoms_A": 9.5, "plane_at_the_interface_before_relaxing": "5 Mo", "strain_in_the_plane": "−0.2% and −3.0%"}, "shortest_distance_across": "2.17 Å, from the electrode's Mo to the film's N"}, "warnings": ["The film is one ordered cell that stands in for an alloy, and its face is named on that cell's axes."], "definitions": "The permittivity is along the film's normal. For a film of thickness t, 1/C per area is t/(ε ε₀) plus this one interface's inverse capacitance, and a capacitor's other interface adds its own. t counts from where the film would begin if all its atoms had the density of its middle, and each Å by which that plane is moved into the film adds 11.29/ε m²/F. A negative value only means that the film acts thinner than t. The added oxide thickness is the same quantity in Å of SiO₂. The electrode's imperfect screening is included. A small part of that, the Fermi level's rise within its bands, was worked out from its levels outside the program. Here t counts from 0.83 Å above the electrode's highest atom. Our DFT code's own output counts t from the input's dielectric_boundary, midway between the two sides, and lacks that small part, so it prints another value.", "with_relaxed_ions": {"method": "r²SCAN+rVV10, on 8×2 k-points with 0.15 eV of Gaussian smearing. A charged sheet over the film draws in 3×10¹² electrons per cm², and the values come from a straight line through the potential's change in the film. The ions relax in its field, at 0 K, with the film free along its normal and in shear but clamped in its plane. Constant forces cancel those that the first relaxation left.", "program": "Our DFT code (PAW, 500 eV)", "known_error": "The permittivity was a median of 4% from measurements at room temperature, on 39 crystals, but four of the five measured above 30 came out 18 to 110% too high. The inverse capacitance failed its check, and in trials on about 40 stacks a thicker film, a tighter relaxation or an electrode's finer k-mesh moved it by up to 0.8 m²/F, but for one that then fell into another structure.", "warnings": ["Some of these results are doubtful; see the notes after them."], "errors_from_the_lines_bend_and_any_leak_alone": {"permittivity": 0.2, "inverse_capacitance_m2_per_F": 0.3}, "static_permittivity": 8.77, "inverse_interface_capacitance_m2_per_F": -1.7, "added_oxide_thickness_A": -0.6, "notes_on_the_results": {"warnings": ["The gate stack's results may be inaccurate because the permittivity varies by 1.9% near the middle of the film. Use a thicker film of one material."]}}, "with_frozen_ions": {"method": "r²SCAN+rVV10, on 8×2 k-points with 0.15 eV of Gaussian smearing. A charged sheet over the film draws in 3×10¹² electrons per cm², and the values come from a straight line through the potential's change in the film. The ions are frozen.", "program": "Our DFT code (PAW, 500 eV)", "known_error": "The permittivity was 5% too high on average, against 36 measured crystals. This inverse capacitance wasn't compared with measurements. A k-mesh twice as fine moved it by up to 0.3 m²/F on ten electrodes. VASP repeated it within 0.5 on five of the six stacks that had a value in both codes.", "warnings": ["Some of these results are doubtful; see the notes after them."], "errors_from_the_lines_bend_and_any_leak_alone": {"permittivity": 0.05, "inverse_capacitance_m2_per_F": 0.3}, "electronic_permittivity": 4.76, "inverse_interface_capacitance_m2_per_F": -2.0, "added_oxide_thickness_A": -0.7, "notes_on_the_results": {"warnings": ["The gate stack's results may be inaccurate because the permittivity varies by 1.1% near the middle of the film. Use a thicker film of one material."]}}, "bulk_crystal": {"method": "The dielectric response of the film's bulk crystal in r²SCAN+rVV10, along the film's normal, at 0 K and in a fixed cell", "program": "our DFT code", "known_error": "Against measurements, the electronic value was 5% too high on average (41 crystals). The static one was a median of 5% off (43), but up to 60% too high where a mode is soft, and over three times too high in rutile.", "pressure_at_this_lattice_GPa": -0.4, "static_permittivity": 8.62, "electronic_permittivity": 4.74}, "structure": {"about": "As relaxed above. The first 96 atoms are the film's.", "cell_in_the_plane_A": [[3.141, 0.0], [0.0, 15.263]], "symbols": "Ga N Al N N Al N Ga Ga N Al N N Al N Ga Ga N Al N N Al N Ga Ga N Al N N Al N Ga Ga N Al N N Al N Ga Ga N Al N N Al N Ga Ga N Al N N Al N Ga Ga N Al N N Al N Ga Ga N Al N N Al N Ga Ga N Al N N Al N Ga Ga N Al N N Al N Ga Ga N Al N N Al N Ga Mo Mo Mo Mo Mo Mo Mo Mo Mo Mo Mo Mo Mo Mo Mo Mo Mo Mo Mo Mo Mo Mo Mo Mo Mo Mo Mo Mo Mo Mo Mo Mo Mo Mo Mo", "positions_A": "3.11 0.14 36.85; -0.03 1.94 37.05; 1.54 2.51 36.30; 1.54 4.40 36.19; 1.54 1.88 34.45; 1.54 0.00 34.37; 3.11 4.49 33.54; 3.11 2.52 33.53; -0.03 0.00 31.68; -0.03 1.95 31.65; 1.54 2.53 30.78; 1.54 4.42 30.75; 1.54 1.88 29.01; 1.54 -0.01 28.98; -0.03 4.49 28.11; -0.03 2.53 28.07; -0.03 -0.01 26.25; -0.03 1.95 26.22; 1.54 2.53 25.34; 1.54 4.42 25.31; 1.55 1.88 23.57; 1.55 -0.01 23.54; -0.03 4.49 22.66; -0.02 2.53 22.62; -0.02 0.00 20.79; -0.02 1.95 20.76; 1.55 2.51 19.86; 1.54 4.42 19.83; 1.57 1.78 18.11; 1.56 15.15 18.05; -0.02 4.50 17.18; 0.02 2.51 17.12; 3.11 5.23 36.85; -0.03 7.02 37.06; 1.54 7.60 36.31; 1.54 9.49 36.20; 1.54 6.97 34.45; 1.54 5.09 34.37; 3.11 9.58 33.55; 3.11 7.61 33.53; -0.03 5.08 31.68; -0.03 7.04 31.66; 1.54 7.62 30.79; 1.54 9.51 30.76; 1.54 6.96 29.03; 1.54 5.07 28.98; -0.03 9.58 28.13; -0.03 7.62 28.09; -0.03 5.07 26.25; -0.03 7.03 26.24; 1.54 7.61 25.37; 1.54 9.51 25.35; 1.54 6.96 23.61; 1.54 5.07 23.54; -0.03 9.57 22.74; -0.03 7.61 22.68; 3.11 5.06 20.80; -0.03 7.02 20.82; 1.55 7.61 19.97; 1.53 9.49 20.00; 1.56 7.02 18.20; 1.54 5.14 18.09; 3.08 9.71 17.31; 0.01 7.73 17.21; 3.11 10.32 36.86; -0.03 12.11 37.06; 1.54 12.69 36.30; 1.54 14.58 36.19; 1.54 12.06 34.45; 1.54 10.18 34.38; 3.11 14.67 33.54; 3.11 12.70 33.53; -0.03 10.17 31.69; -0.03 12.13 31.66; 1.54 12.71 30.79; 1.54 14.60 30.75; 1.54 12.05 29.03; 1.54 10.16 29.00; -0.03 14.67 28.11; -0.03 12.71 28.09; -0.03 10.17 26.28; -0.03 12.13 26.24; 1.54 12.71 25.37; 1.54 14.60 25.31; 1.54 12.06 23.61; 1.54 10.16 23.59; -0.02 14.68 22.66; -0.03 12.72 22.67; 3.10 10.18 20.90; 3.11 12.13 20.83; 1.54 12.72 19.95; 1.55 14.60 19.86; 1.54 12.01 18.23; 1.51 10.17 18.27; -0.01 14.45 17.15; -0.02 12.41 17.14; 1.67 1.37 6.00; 0.09 15.10 7.40; 1.66 1.35 9.01; 0.08 15.08 10.61; 1.66 1.37 12.13; 0.05 15.15 13.71; 1.65 1.49 15.21; 1.67 13.58 6.00; 0.09 12.05 7.40; 1.65 13.56 9.07; 0.09 12.05 10.71; 1.65 13.56 12.31; 0.08 12.05 14.09; 1.59 14.00 15.47; 1.67 10.53 6.00; 0.09 9.00 7.40; 1.66 10.54 9.07; 0.09 9.03 10.63; 1.66 10.57 12.33; 0.09 8.97 13.78; 1.84 10.22 15.49; 1.67 7.48 6.00; 0.09 5.95 7.40; 1.66 7.49 9.01; 0.09 5.96 10.55; 1.67 7.49 12.11; 0.11 5.91 13.65; 1.63 7.28 15.14; 1.67 4.42 6.00; 0.09 2.89 7.40; 1.66 4.42 9.00; 0.09 2.89 10.56; 1.66 4.42 12.13; 0.11 2.92 13.70; 1.91 4.44 15.37"}, "run_times": ["structure search with the learned potential PET-MAD and D3 (131 atoms): 159 s on 16 vCPUs (Intel Xeon).", "r²SCAN+rVV10 relaxation of the stack in our DFT code (131 atoms): 850 s on 16 vCPUs (AMD EPYC).", "r²SCAN+rVV10 gating of the stack with frozen ions in our DFT code (131 atoms): 848 s on 16 vCPUs (AMD EPYC).", "r²SCAN+rVV10 gating of the stack with relaxed ions in our DFT code (131 atoms): 1,861 s on 32 vCPUs (AMD EPYC).", "r²SCAN+rVV10 dielectric response of the bulk crystal in our DFT code (8 atoms): 27 s on 16 vCPUs (AMD EPYC)."]}